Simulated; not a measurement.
{"formula": "Y2MnIr4Si3", "space_group": "P-4m2", "property": "plasma frequency and Fermi velocity", "method": {"name": "r²SCAN", "program": "The DFT code and BoltzTraP2 26.3.1", "known_error": "In our tests on 28 metals, its plasma frequencies missed the measured ones by 13% in the median and were mostly too high, most of all in the magnets Fe and FeSn, at 1.7 and 2.6 times the measured."}, "notes": ["BoltzTraP2 interpolated the bands from 3159 irreducible k-points. The sums over the Fermi surface are at 300 K, without spin–orbit coupling. The plasma frequency is Drude's, unscreened. All electrons are taken to have one mean free path λ, which isn't calculated. Correlations that make electrons heavier are left out.", "These are the figures of the magnetic order that is given, and can change much with that order.", "The remaining notes are on the crystal's structure and ground state.", "r²SCAN can give a metal moments that are too large, or that the real one lacks, and can choose the wrong order."], "values": {"plasma_frequency_eV": 2.06, "rms_fermi_velocity_1e5_m_per_s": 2.48, "resistivity_times_mean_free_path_1e-16_ohm_m2": 35.2, "lowest_plasma_frequency_eV": 1.81, "highest_plasma_frequency_eV": 2.18, "resistivity_times_mean_free_path_along_best_axis_1e-16_ohm_m2": 33.1, "resistivity_times_mean_free_path_along_worst_axis_1e-16_ohm_m2": 40.0}, "structure": {"cell": {"a": 4.091, "c": 10.019}, "sites": [["Y", "2g", 0, 0.5, 0.2529], ["Mn", "1a", 0, 0, 0], ["Ir", "1c", 0.5, 0.5, 0.5], ["Ir", "1d", 0, 0, 0.5], ["Ir", "2g", 0, 0.5, 0.8645], ["Si", "1b", 0.5, 0.5, 0], ["Si", "2g", 0, 0.5, 0.6285]], "relaxed_in": "r²SCAN", "starting_structure": "a calculated one from the Alexandria database"}, "ground_state": {"method": "r²SCAN", "program": "dft", "energy_above_hull_meV_per_atom": 0, "magnetic_order": "antiferromagnetic"}, "notes_on_the_results": {"notes": ["The plasma frequency is 2.18 eV in the ab plane and 1.81 along c, with a root mean square of 2.06. On their own k-mesh, these sums have 0.45 states per eV and atom at the Fermi level.", "The resistivity times λ is 33.1 × 10⁻¹⁶ Ω m² in the ab plane and 40.0 along c, with a harmonic mean of 35.2."]}, "run_times": {"this_property": ["r²SCAN single point with band energies, 21 runs (20 atoms, 288 k-points, spin-polarised): from 50 s (bands at 30 k-points) to 4.5 min (bands at 320 k-points) on 16 vCPUs (AMD EPYC), summing to 58 min.", "BoltzTraP2, band interpolation and Boltzmann transport, 6 runs (20 atoms, 16 bands): from 4 s (30 irreducible k-points) to 87 s (3,159 irreducible k-points) on 4 vCPUs (AMD EPYC), summing to 2.0 min.", "Together these used 16 vCPU-hours."]}}